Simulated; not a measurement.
{"formula": "Sr3GeO", "space_group": "Imma", "property": "dielectric response", "method": {"name": "r²SCAN perturbation theory for the field, and r²SCAN+rVV10 finite displacements for the vibrations, at 0 K", "program": "dft", "known_error": "In our tests against measurements, in r²SCAN, electronic permittivities of main-group and closed-shell compounds were typically 4% too high (65 crystals), and static ones from 20 to 40 were 16% off (20, mostly measured at room temperature)."}, "notes": ["In our tests on crystals that have gaps under 1.5 eV and no Pb or Bi, the electronic permittivity was up to 40% off.", "The indices and the reflectance, at normal incidence, hold well below the gap and above the vibrations, and the polarisability is by Clausius and Mossotti's relation. A single permittivity is a mean over directions, and the single index and the reflectance follow from the mean electronic permittivity. The principal indices are listed lowest first, and the birefringence is their spread.", "Tensors have x along a and y in the plane of a and b, and a Born tensor is that of the atom at its site's listed position, with a row for each direction of the field. An element's sites are numbered in the structure's order.", "The listed frequencies are harmonic, at Γ and transverse, with each degenerate set given once. Stability away from Γ wasn't calculated.", "The remaining notes are on the crystal's structure and ground state.", "A measured crystal that otherwise matches it is reported with a distortion to a lower symmetry, which the calculated one lacks."], "caution": "Some of these results are doubtful; see the notes after them.", "values": {"static_permittivity": 28.2, "electronic_permittivity": 12.3, "ionic_permittivity": 15.9, "refractive_index": 3.51, "principal_refractive_indices": [3.445, 3.52, 3.553], "birefringence": 0.108, "reflectance_below_the_gap": 0.309, "electronic_polarisability_Å3_per_formula_unit": 23.9, "static_permittivity_tensor": [[32.8, 0, 0], [0, 26.6, 0], [0, 0, 25.4]], "electronic_permittivity_tensor": [[12.4, 0, 0], [0, 11.9, 0], [0, 0, 12.6]], "born_charges_e": [{"site": "Sr1", "mean": 2.27, "tensor": [[2.53, 0, 0], [0, 1.86, 0], [0, 0, 2.42]]}, {"site": "Sr2", "mean": 2.34, "tensor": [[2.28, 0, -0.42], [0, 2.43, 0], [-0.39, 0, 2.3]]}, {"site": "Ge", "mean": -3.81, "tensor": [[-3.93, 0, 0], [0, -3.61, 0], [0, 0, -3.9]]}, {"site": "O", "mean": -3.13, "tensor": [[-3.16, 0, 0], [0, -3.11, 0.07], [0, 0.06, -3.12]]}], "infrared_active_frequencies_cm-1": [69, 94, 96, 101, 125, 165, 168, 175, 269, 281, 281, 341, 357], "permittivity_that_each_adds": [1.29, 0.99, 4.36, 3.72, 2.05, 0.04, 0.04, 0.15, 1.09, 1.09, 1.04, 0.03, 0.04], "other_optical_frequencies_cm-1": [12, 25, 60, 85, 108, 109, 116, 117, 123, 142, 142, 155, 229, 352], "highest_polar_longitudinal_frequency_cm-1": 360}, "structure": {"cell": {"a": 7.086, "b": 10.046, "c": 7.129}, "sites": [["Sr", "4e", 0, 0.25, 0.061], ["Sr", "8g", 0.25, 0.5316, 0.25], ["Ge", "4e", 0, 0.25, 0.5044], ["O", "4a", 0, 0, 0]], "relaxed_in": "r²SCAN+rVV10", "starting_structure": "a guess, made by putting other elements into another crystal's structure, and relaxing or resizing it with learned potentials"}, "ground_state": {"method": "r²SCAN+rVV10", "program": "dft", "energy_above_hull_meV_per_atom": 0, "magnetic_order": "none"}, "notes_on_the_results": {"notes": ["The least direct gap is only 0.40 eV in r²SCAN, whose gaps are usually too narrow, so the electronic permittivity and the figures that follow from it may be too large. In our tests r²SCAN's ε∞ was 7% above measurement in GaAs, but 29% in Cu₂O, whose band edge has d states.", "Of the 15.9 that the ions add to the mean permittivity, 4.36 comes from the vibration at 96 cm⁻¹ (kinetic energy 67% Ge and 33% Sr), 3.72 from that at 101 cm⁻¹ (79% Ge and 21% Sr) and 2.05 from that at 125 cm⁻¹ (67% Ge and 33% Sr). The lowest vibration that adds 0.1 or more is at 69 cm⁻¹ (88% Sr and 12% Ge), and adds 1.29. The polar vibrations' mean frequency, weighted by what each adds and taken over inverse squares, is 107 cm⁻¹.", "The lowest optical vibration's kinetic energy is 100% Sr, and the highest one's 100% O.", "The lowest frequency is too near zero to tell whether the crystal would distort, since for such a vibration a real one under 20 cm⁻¹ can't be told from an imaginary one.", "The structure's symmetry forbids piezoelectricity.", "The remaining notes are on the crystal's structure and ground state.", "In r²SCAN+rVV10, a gap as narrow as this crystal's is often half the real one, or less."]}, "run_times": {"this_property": ["r²SCAN+rVV10 finite-difference Γ-point phonons with their ground state (10 atoms, 144 k-points): 1.7 min on 16 vCPUs (AMD EPYC).", "r²SCAN DFPT permittivity and Born charges with their ground state (10 atoms, 144 k-points, 8×8×8 k-mesh for the density and further k-points of its own for the field's response): 2.0 min on 16 vCPUs (AMD EPYC).", "Together these used 60 vCPU-minutes."]}}